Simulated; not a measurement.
{"step": "SiH2* → SiH* + H*", "face": "IrSi(011)", "about": "Part of a network of reactions for the thermal atomic layer deposition of IrSi on itself. The slab was cut from the crystal at rev-vdW-DF2's lattice (a = 5.556, b = 3.295, c = 6.265 Å), and is 7.4 Å thick, with its lowest 50% of atoms held and Si outermost. In rev-vdW-DF2 it had the lowest surface energy, by only 1 to 3%, of 38 endings of 9 low-index faces that aren't polar, each in its smallest cell, at chemical potentials midway between those of the film's equilibria with its two neighbouring solids. In rev-vdW-DF2's tests of this slab with Cl, CO and an adatom, a finer k-mesh than the energies' moved an energy of adsorption by up to 0.03 eV (1.6%), and more held layers by 0.07 eV (4.1%), where the percentages are of those energies' mean size.", "method": "Plane-wave PAW DFT in our DFT code. rev-vdW-DF2 made the structures and vibrations, from starts that learned potentials proposed, and r²SCAN+rVV10, optB88-vdW and RPBE are single points on those structures. optB88-vdW is close kin to rev-vdW-DF2, so their agreement shows little, and RPBE has no dispersion, so it binds large fragments too weakly. A star marks what is adsorbed. Each fragment is alone in its cell on a clean face, where a film that grows is crowded and rough. Energies are electronic, with no zero-point energy unless they say so. The slab is Ir48Si48, with its lowest 48 atoms held, in a cell of 1.57 nm² by 22.5 Å, with a dipole correction. Its k-mesh is 2×2 shifted for structures and 2×2 shifted for energies, which are extrapolated from a Gaussian smearing of 0.2 eV. Each energy had a search for lower electronic states. rev-vdW-DF2's also tested for a magnet, and the other methods have spin only where it found one. Wavenumbers are with the slab held still, so by the reduced mass the stretch of a bond to one of its atoms is too low, by up to about half where that atom is much the lighter. Reactants and products are each at their lowest found, and apart, from runs that aren't among those timed here. Atoms count as bonded within 1.22 times the sum of their covalent radii plus 0.1 Å, and hollows of different stacking aren't told apart.", "search": "The learned potential PET-MAD began 18 scans and 40 guesses with the bonds half made, and refined the lowest, which it also tried at 24 other places. Another learned potential climbed from 32 copies of the lowest tops. A second search began from a low pose of SiH2* that DFT had relaxed, and DFT also tried pulling that apart. DFT tried 3 of the lowest paths, and a lower one may exist. Moves between sites and conformers are taken to be faster than the step. One calculator jumped between all these structures, which is the likely cause of any warning on its trajectory's energy.", "known_errors": ["Against 15 barriers of small molecules on Ru, Rh, Ir and NiAl, derived from measurements (three are those of functionals that match molecular beams, one of them RPBE), the mean absolute error was 0.41 eV (46% of the mean size) in rev-vdW-DF2, 0.50 (55%) in r²SCAN+rVV10, 0.35 (39%) in optB88-vdW and 0.16 (18%) in RPBE. On average rev-vdW-DF2 put the 7 from the gas 0.56 eV (77%) too low, the 5 splittings on the surface 0.29 eV (31%) too low and the 3 recombinations 0.28 eV (22%) too high. In rev-vdW-DF2, 29 differences between them of over 0.2 eV (0.87 on average) were 58% off, and 86% had the right sign. So rev-vdW-DF2 missed our pass mark (0.2 eV and 25%, with differences under 50% off and 85% right in sign). RPBE met it. Trends between faces are barely tested. No measured case had a halogen, a precursor or a large ligand, or was on Mo or a silicide.", "A random 162 steps were searched again on PET-MAD alone, about three times as hard and from another seed. In rev-vdW-DF2 its top was over 0.1 eV lower (about 14% of a typical barrier) in 24, and that much higher in 11. Only 10 of the lower ones were converged saddles that lead to the products, and those were at most 0.5 eV lower.", "As a test of the program alone, VASP made r²SCAN+rVV10 single points on the same structures for 1099 steps of smaller fragments without spin. Its barriers differed from our DFT code's by a mean 0.004 eV (0.6% of their mean size), and by at most 0.03."], "outcome": "On the lowest proposed path DFT found no saddle, and its start relaxed straight to the products. The top is no stationary point: DFT relaxed it with its reacting coordinates held where PET-MAD's path was highest, and with springs on any other bond within the adsorbate that was about to part.", "top_above_the_reactants_eV": {"rev-vdW-DF2": 0.44, "r²SCAN+rVV10": 0.35, "optB88-vdW": 0.55, "RPBE": 0.44, "range": "0.20 eV, 45% of their mean size (0.20 eV without RPBE)"}, "reaction_energy_eV": {"rev-vdW-DF2": 0.03, "r²SCAN+rVV10": -0.03, "optB88-vdW": 0.12, "RPBE": -0.07, "range": "0.19 eV, of values near zero (0.15 eV without RPBE)", "signs": "differ, but only by RPBE's"}, "rates": {"about": "By transition-state theory, at kT/h over the highest in free energy of the top and the two sides, with no tunnelling, diffusion or count of equivalent paths. Where two fragments meet, a constant is per site, and is to be multiplied by both coverages. The adsorbate's atoms vibrate harmonically on a rigid slab, with imaginary modes and those under 50 cm⁻¹ raised to that, which understates the entropy of what is loosely bound.", "°C": [200, 300, 400], "forward": {"rev-vdW-DF2_zero_point_change_to_the_top_eV": -0.06, "rev-vdW-DF2_prefactor_over_the_top_at_300_°C_per_s": "2.7e+12", "log10_rate_constant_per_s": {"rev-vdW-DF2": [8.3, 9.0, 9.6], "r²SCAN+rVV10": [9.2, 9.8, 10.2], "optB88-vdW": [7.1, 8.1, 8.7], "RPBE": [8.3, 9.1, 9.6], "range": [2.1, 1.7, 1.5], "range_without_RPBE": [2.1, 1.7, 1.5]}}, "backward": {"rev-vdW-DF2_zero_point_change_to_the_top_eV": -0.02, "rev-vdW-DF2_prefactor_over_the_top_at_300_°C_per_s": "3.5e+12", "log10_rate_constant_per_s": {"rev-vdW-DF2": [8.4, 9.1, 9.6], "r²SCAN+rVV10": [8.7, 9.4, 9.9], "optB88-vdW": [8.2, 8.9, 9.5], "RPBE": [7.3, 8.2, 8.9], "range": [1.4, 1.2, 1.0], "range_without_RPBE": [0.5, 0.5, 0.4]}}}, "in_rev-vdW-DF2": {"apart": {"SiH2*": "Si to 2 Ir", "H*": "H to 1 Ir", "SiH*": "Si to 4 Ir and 2 Si"}, "along_the_path": {"top": {"eV_against_the_top_on_the_structures_mesh": 0.0, "parting_Si1–H3_Å": 2.04, "bonded": "Si to 2 Ir and 1 Si; H to 1 Si"}, "after": {"eV_against_the_top_on_the_structures_mesh": -0.59, "parting_Si1–H3_Å": 3.6, "bonded": "Si to 3 Ir and 2 Si; H to 1 Si"}}, "at_the_top": {"bonds_to_the_slab_Å": {"Si1–Ir(s)": [2.32, 2.34], "Si1–Si(s)": [2.51], "H3–Si(s)": [1.58]}, "own_bonds_Å": {"Si1–H2": 1.5}, "bader_charge_e": 0.29, "bader_charges_e": {"Si1": 1.53, "H2": -0.6, "H3": -0.64}, "work_function_eV": {"clean": 4.95, "with_it": 4.78}, "d_band_centre_of_the_bonded_atoms_when_clean_eV": -2.11, "largest_move_of_a_slab_atom_Å": 0.27, "wavenumbers_cm-1": "117i 259 338 371 512 560 698 1714 2085", "structure_Å": "Si1 0.00 0.00 1.07; H2 0.29 -0.41 2.49; H3 -1.58 1.10 1.72; Ir(s) -1.12 -0.91 -0.75; Ir(s) 0.56 1.58 -0.57; Si(s) -1.87 1.43 0.21"}}, "notes": ["Another path has a saddle in rev-vdW-DF2, at +0.12 eV from this top."], "run_times": ["a search for a fragment's poses with the learned potential PET-MAD (99 atoms): 176 s on 16 vCPUs (AMD EPYC).", "a search for a step's saddles with the learned potential PET-MAD, 2 runs (99 atoms): 1,107 s each on 16 vCPUs (Intel Xeon).", "rev-vdW-DF2 search for a saddle and its ends in our DFT code, with the learned potential PET-MAD choosing the steps, 4 runs (99 atoms): 488 to 5,521 s each on 16 vCPUs (Intel Xeon).", "rev-vdW-DF2 relaxation of a slab in our DFT code (96 atoms): 55 s on 16 vCPUs (AMD EPYC).", "rev-vdW-DF2 single point on a slab in our DFT code, with a search for lower electronic states, 3 runs (96 to 99 atoms): 24 to 241 s each on 16 vCPUs (AMD EPYC).", "r²SCAN+rVV10 single point on a slab in our DFT code, with a search for lower electronic states, 2 runs (96 to 99 atoms): 126 to 213 s each on 16 vCPUs (AMD EPYC).", "optB88-vdW single point on a slab in our DFT code, with a search for lower electronic states, 2 runs (96 to 99 atoms): 24 to 40 s each on 16 vCPUs (AMD EPYC).", "RPBE single point on a slab in our DFT code, with a search for lower electronic states, 2 runs (96 to 99 atoms): 22 to 61 s each on 16 vCPUs (AMD EPYC, Intel Xeon).", "searches for saddles and their ends with a learned potential, and not DFT (99 atoms): 20 s on one shared H100.", "rev-vdW-DF2 force constants of an adsorbate by finite differences in our DFT code (99 atoms): 331 s on 16 vCPUs (AMD EPYC)."]}